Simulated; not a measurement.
{"formula": "WNi6Rh", "space_group": "I4/mmm", "property": "magnetic moments under pressure", "method": {"name": "r²SCAN, from cells of slightly less and more volume with the shape and atoms relaxed, at 0 K", "program": "dft", "known_error": "In our tests of r²SCAN on three strongly magnetic metals, the net moment's fall with pressure was within 12% of the measured one in two of them, but three times too small in YFe₂, and in 29 crystals whose d ln m/d ln V was 1 or more, another meta-GGA found no magnetic order in half, and typically differed by a factor of two in the rest."}, "notes": ["The values leave out spin–orbit coupling.", "The remaining notes are on the crystal's structure and ground state.", "r²SCAN can give a metal moments that are too large, or that the real one lacks, and can choose the wrong order."], "values": {"log_moment_slope_with_log_volume": 3.16, "hydrostatic_bulk_modulus_GPa": 238}, "structure": {"cell": {"a": 3.649, "c": 13.884}, "sites": [["W", "2a", 0, 0, 0], ["Ni", "4e", 0, 0, 0.2523], ["Ni", "8g", 0, 0.5, 0.1303], ["Rh", "2b", 0, 0, 0.5]], "relaxed_in": "r²SCAN", "starting_structure": "a calculated one from the Alexandria database"}, "ground_state": {"method": "r²SCAN", "program": "dft", "energy_above_hull_meV_per_atom": 79, "magnetic_order": "ferromagnetic"}, "notes_on_the_results": {"notes": ["With 2% less and more volume (steps of 0.02 in ln V), and the shape and atoms relaxed, in the same magnetic order, the pressure changes by +4.99 and −4.52 GPa, which is a bulk modulus of 238 GPa. Each 1% of volume changes a by 0.25% and c by 0.50%.", "The integral of the spin density's size, which is 0.38 μB per atom, changes by −6.27% when squeezed and by +6.38% when stretched, so d ln m/d ln V is 3.16. The net moment changes by −0.145 and +0.150 μB per formula unit."]}, "run_times": {"this_property": ["r²SCAN relaxation in a fixed cell, 5 runs (8 atoms, 1,125 k-points, spin-polarised): from 11 s (1 step) to 41 s (3 steps) on 16 vCPUs, summing to 1.9 min."]}}